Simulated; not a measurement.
{"formula": "Pa2S5", "space_group": "C2/c", "property": "orbital make-up of the electronic states", "method": {"name": "r²SCAN, with Löwdin's projections of the states", "program": "our DFT code", "known_error": "In our tests on 61 crystals, our DFT code and VASP agreed within 0.05 eV on a centre and 1 point on a share nine times in ten, but another choice of orbitals often changes a share by 10 to 60% of itself, and typically moves a centre by 0.1 eV, or by 0.3 for an early metal's d and 0.7 for a metal's p."}, "notes": ["Our DFT code projects the states on free atoms' orbitals, made orthogonal by Löwdin's method, and our own script averages over energy, so counts and shares are approximate.", "A shell's centre is the mean energy of the middle 80% of its filled states, over all its element's atoms, and its marks are the means around their 10% and 90% points. Its count includes its share of the bonds, so a formally empty shell has one too.", "Energies are from the valence-band top, and states are counted down to −12 eV, or −17 for Pa 6d and S 3p. A shell may have gaps between its marks, so its centre is a mean and needn't be a level. Weight in a distant band can pull a mark far out, and the centre too.", "In reality the 5f states of Pa are much changed by spin–orbit coupling and by correlation, which are left out, so their figures are only a rough guide.", "The shares of the highest filled and the lowest empty state are means over any states that are degenerate with them. Those within 0.3 eV can differ, since a flatter band nearby can outweigh that state.", "The rest of the states lies in shells that aren't named, such as most elements' outer s, or in no orbital, as between the atoms. Most metals' empty p shells aren't projected on, so their neighbours' counts and shares take in part of that weight.", "The d shell of Pa is wide enough to take in part of the neighbours' states, so its weight in the filled states can be too high.", "The remaining notes are on the crystal's structure and ground state.", "Few compounds of Pa have been made, so a missing competing phase is likelier than usual.", "With spin–orbit coupling a gap in r²SCAN is usually too narrow, so it needn't be nearer the real one than the gap without."], "structure": {"cell": {"a": 14.452, "b": 6.212, "c": 6.915, "beta": 96.65}, "sites": [["Pa", "8f", 0.1135, 0.2225, 0.0907], ["S", "4e", 0, 0.9226, 0.25], ["S", "8f", 0.0873, 0.384, 0.4281], ["S", "8f", 0.2194, 0.0823, 0.8219]], "relaxed_in": "r²SCAN", "starting_structure": "a calculated one from the Alexandria database"}, "values": {"filled_shells": {"Pa 6d": {"electrons_per_atom": 2.7, "centre_eV": null, "lower_mark_eV": null, "upper_mark_eV": -2.1}, "Pa 5f": {"electrons_per_atom": 1.6, "centre_eV": -2.18, "lower_mark_eV": -3.8, "upper_mark_eV": -1.0}, "S 3p": {"electrons_per_atom": 4.3, "centre_eV": -2.92, "lower_mark_eV": -4.8, "upper_mark_eV": -1.2}}, "shares_within_0.3_eV_of_the_valence_band_top_percent": {"S 3p": 74, "Pa 5f": 21, "Pa 6d": 2, "the rest": 2}, "shares_within_0.3_eV_of_the_conduction_band_bottom_percent": {"Pa 5f": 93, "Pa 6d": 4, "S 3p": 2, "the rest": 2}, "shares_of_the_highest_filled_state_percent": {"S 3p": 80, "Pa 5f": 16, "Pa 6d": 2, "the rest": 2}, "shares_of_the_lowest_empty_state_percent": {"Pa 5f": 91, "Pa 6d": 6, "S 3p": 1, "the rest": 2}}, "ground_state": {"method": "r²SCAN", "program": "our DFT code", "energy_above_hull_meV_per_atom": 0, "magnetic_order": "none"}, "notes_on_the_results": {"notes": ["Part of Pa 6d lies far down, among the s bands, which pull its lower mark down to −12.6 eV, and can pull its centre too, which comes out at −5.37 eV, so neither is given as a value.", "The remaining notes are on the crystal's structure and ground state.", "At its size, the gap in r²SCAN is typically 20 to 40% too narrow, by our tests, and can be under half the real one."]}, "run_times": {"this_property": ["Our DFT code, r²SCAN single point with density of states (14 atoms, 5×5×5 k-mesh, 800-point k-mesh for the density of states): 55 s on 16 vCPUs (Intel Xeon)."]}}